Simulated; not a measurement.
{"formula": "MnPdPtAl", "space_group": "F-43m", "property": "a calculation that gave no result", "of": {"calculation": "magnetocrystalline anisotropy", "settings": {"functional": "r2SCAN", "self-consistent": false}}, "method": {"name": "magnetocrystalline anisotropy, for the crystal as relaxed in r²SCAN", "program": "dft"}, "notes": ["The remaining notes are on the crystal's structure and ground state.", "r²SCAN can give a metal moments that are too large, or that the real one lacks, and can choose the wrong order."], "caution": "The crystal's structure or ground state is in some doubt; see the notes after the results.", "structure": {"cell": {"a": 6.159}, "sites": [["Mn", "4a", 0, 0, 0], ["Pd", "4c", 0.25, 0.25, 0.25], ["Pt", "4d", 0.75, 0.75, 0.75], ["Al", "4b", 0.5, 0.5, 0.5]], "relaxed_in": "r²SCAN", "starting_structure": "a calculated one from the Alexandria database"}, "ground_state": {"method": "r²SCAN", "program": "dft", "energy_above_hull_meV_per_atom": 25, "magnetic_order": "antiferromagnetic", "kind_of_order_is_decided_in_this_method": false}, "notes_on_the_results": {"notes": ["The anisotropy is not settled, since spin–orbit coupling cants the spins or mixes the levels too strongly for second variation to hold. Second variation gives K = 6.17 MJ/m³, which isn't given as a value. Spin–orbit coupling is added to the collinear state by second variation. In r²SCAN the spin moments within atomic spheres are Mn ±4.06 μB. The finest k-mesh has 1,728 points, with 133 empty bands and a smearing of 0.1 eV.", "The remaining notes are on the crystal's structure and ground state.", "The magnetic order is undecided, since the lowest states are too close to rank with confidence.", "In its magnetic order, a distortion strains the crystal by up to 2.3%, which is averaged out in the structure that is given."]}, "run_times": {"this_calculation": ["r²SCAN single point with force-theorem magnetic anisotropy, 2 runs (16 atoms, 6×6×6 k-mesh, spin-polarised): 90 s and 3.4 min (12×12×12 k-mesh for the non-self-consistent bands) on 16 vCPUs.", "pymatgen, Ewald sums of magnetic dipoles: 1 s on 4 vCPUs (Intel Xeon).", "Together these used 79 vCPU-minutes."]}}